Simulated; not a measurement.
{"formula": "TlInCr2O8", "space_group": "C2/m", "property": "spin–orbit splittings at the band edges", "method": {"name": "r²SCAN with spin–orbit coupling", "program": "dft", "known_error": "In our tests on 11 semiconductors with no atom heavier than tellurium, r²SCAN's split-off energies were typically 5% under the measured ones (in Carrier and Wei, arXiv:cond-mat/0403409), while its gaps are usually too narrow, and its spin splittings have had only one test against measurement (Sakano et al., arXiv:1205.3005)."}, "notes": ["The bands, and so the gap, were made self-consistent with spin–orbit coupling, with no atom moved.", "The crystal has an inversion, which with time reversal keeps every level twofold, so no band's spins are split.", "Coordinates of k are in the reciprocal axes of the conventional cell.", "The remaining notes are on the crystal's structure and ground state.", "In a chromate or an alkali metal's vanadate, the gap in r²SCAN can be too wide, as four were by 15 to 23% in our tests."], "structure": {"cell": {"a": 8.807, "b": 5.675, "c": 7.948, "beta": 95.35}, "sites": [["Tl", "2a", 0, 0, 0], ["In", "2c", 0, 0, 0.5], ["Cr", "4i", 0.3793, 0, 0.7101], ["O", "4i", 0.2417, 0, 0.5569], ["O", "4i", 0.3158, 0, 0.8917], ["O", "8j", 0.0148, 0.2586, 0.306]], "relaxed_in": "r²SCAN", "starting_structure": "a calculated one, made by putting other elements into a structure from the Materials Project or the Crystallography Open Database and relaxing it with the learned potential PET-OMat"}, "values": {"r²SCAN_gap_without_the_coupling_eV": 2.58, "r²SCAN_gap_with_the_coupling_eV": 2.57, "valence_top_at": "near k = (0.43, 0.04, −0.47)", "conduction_bottom_at": "near k = (1, 0.25, 0)", "valence_spin_splitting_meV": 0, "valence_spin_splitting_coefficient_α_eV_Å": 0, "conduction_spin_splitting_meV": 0, "conduction_spin_splitting_coefficient_α_eV_Å": 0}, "ground_state": {"method": "r²SCAN", "program": "dft", "energy_above_hull_meV_per_atom": 0, "magnetic_order": "none"}, "notes_on_the_results": {"notes": ["Without the coupling, neither edge is a threefold level that lies clear of the other bands, so no split-off energy is given."]}, "run_times": {"this_property": ["r²SCAN+SOC single point with band energies (12 atoms, 48 k-points, with a search for the band edges over many further k-points): 11 s on 16 vCPUs (AMD EPYC)."]}}